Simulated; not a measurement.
{"formula": "La4CoAu2", "space_group": "C2/m", "property": "orbital make-up of the electronic states", "method": {"name": "r²SCAN, with Löwdin's projections of the states", "program": "our DFT code", "known_error": "In our tests on 61 crystals, our DFT code and VASP agreed within 0.05 eV on a centre and 1 point on a share nine times in ten, but another choice of orbitals often changes a share by 10 to 60% of itself, and typically moves a centre by 0.1 eV, or by 0.3 for an early metal's d and 0.7 for a metal's p."}, "notes": ["Our DFT code projects the states on free atoms' orbitals, made orthogonal by Löwdin's method, and our own script averages over energy, so counts and shares are approximate.", "A shell's centre is the mean energy of the middle 80% of its filled states, over all its element's atoms, and its marks are the means around their 10% and 90% points. Its count includes its share of the bonds, so a formally empty shell has one too.", "Energies are from the Fermi level, and states are counted down to −12 eV, or −17 for La 5d. A shell may have gaps between its marks, so its centre is a mean and needn't be a level. Weight in a distant band can pull a mark far out, and the centre too.", "Densities of states are of both spins, and are converged to about 5%, except beside narrow peaks and in dips. Those at the Fermi level are averaged over about 0.1 eV, so beside a steep edge they take in its tail.", "The rest of the states lies in shells that aren't named, such as most elements' outer s, or in no orbital, as between the atoms. Most metals' empty p shells aren't projected on, so their neighbours' counts and shares take in part of that weight.", "The d shell of La is wide enough to take in part of the neighbours' states, so its weight in the filled states and at the Fermi level can be too high.", "The f shell of La is empty in the free atom, so its count is mixed in from other states, and its weight in the filled states and at the Fermi level depends much on the projection.", "These states are calculated without spin–orbit coupling, which would split Au 5d.", "The remaining notes are on the crystal's structure and ground state.", "r²SCAN puts the magnetic metals Cr, Fe and Co too low in energy beside many of their compounds, so one that has been made can seem unstable, most of all where that element is among its competing phases."], "structure": {"cell": {"a": 13.544, "b": 4.019, "c": 8.964, "beta": 124.05}, "sites": [["La", "4i", 0.0713, 0, 0.3675], ["La", "4i", 0.3427, 0, 0.9267], ["Co", "2a", 0, 0, 0], ["Au", "4i", 0.3738, 0, 0.3189]], "relaxed_in": "r²SCAN", "starting_structure": "a calculated one from the Alexandria database"}, "values": {"filled_shells": {"La 5d": {"electrons_per_atom": 2.2, "centre_eV": -1.76, "lower_mark_eV": -4.8, "upper_mark_eV": -0.2}, "La 4f": {"electrons_per_atom": 0.2, "centre_eV": -1.6, "lower_mark_eV": -4.7, "upper_mark_eV": -0.2}, "Co 3d": {"electrons_per_atom": 8.0, "centre_eV": -1.68, "lower_mark_eV": -2.1, "upper_mark_eV": -1.3}, "Au 5d": {"electrons_per_atom": 9.5, "centre_eV": -4.98, "lower_mark_eV": -5.5, "upper_mark_eV": -4.5}}, "states_at_the_fermi_level_per_eV_per_atom": 0.89, "mean_states_per_eV_per_atom_in_ranges_from_the_fermi_level": {"−1.5 to 0 eV": 0.77, "−0.3 to 0 eV": 0.92, "0 to 0.3 eV": 0.87, "0 to 1.5 eV": 1.33}, "shares_at_the_fermi_level_percent": {"La 5d": 67, "La 4f": 7, "Co 3d": 5, "Au 5d": 2, "the rest": 20}, "states_at_the_fermi_level_per_eV_per_atom_of_its_element": {"La 5d": 1.05, "La 4f": 0.1, "Co 3d": 0.29, "Au 5d": 0.059}}, "ground_state": {"method": "r²SCAN", "program": "our DFT code", "energy_above_hull_meV_per_atom": 61, "magnetic_order": "none"}, "notes_on_the_results": {"notes": ["Within 1.5 eV of the Fermi level the density of states, per eV and atom and averaged over about 0.1 eV, is highest (2.11) at the lower end of that range. Within 1.5 eV of the Fermi level it is lowest (0.51) at −1.00 eV."]}, "run_times": {"this_property": ["Our DFT code, r²SCAN single point with density of states (7 atoms, 10×10×10 k-mesh, 18×18×18 k-mesh for the density of states): 1.9 min on 16 vCPUs (AMD EPYC)."]}}